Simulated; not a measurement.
{"formula": "RbEuIrH6", "space_group": "F-43m", "property": "effective masses", "method": {"name": "r²SCAN without spin–orbit coupling or phonons, as the bare bands' conductivity masses, averaged over each edge's carriers at 300 K", "program": "The DFT code and BoltzTraP2 26.3.1", "known_error": "We have no test on magnets or on bands as narrow as its holes', whose masses depend strongly on the functional, and whose real carriers often hop as small polarons."}, "notes": ["The distance to the next band is the least at one k-point, among the states within 0.1 eV of the edge.", "A density-of-states mass is that of one band with both spins which would hold as many carriers.", "The moments are held in their order, which a real crystal may have lost at 300 K. Another order, even of nearly the same energy, can halve or double a heavy mass.", "Values are capped at 50 mₑ. A heavier mass is only rough, and the interpolation's noise can make it far too light.", "r²SCAN puts europium's filled 4f states too high, so the holes here may be theirs where a real crystal's aren't.", "The remaining notes are on the crystal's structure and ground state.", "r²SCAN can make the volume of a compound of divalent Eu 5% too small.", "r²SCAN puts europium's filled 4f states too high, so the real gap may be much wider than r²SCAN's.", "With spin–orbit coupling a gap in r²SCAN is usually too narrow, so it needn't be nearer the real one than the gap without.", "r²SCAN can choose the wrong magnetic order, or give one to a crystal that really has none."], "caution": "Some of these results are doubtful; see the notes after them.", "values": {"electron_mass_mₑ": 0.78, "electron_density_of_states_mass_mₑ": 1.0, "effective_density_of_conduction_states_at_300_K_per_cm3": 2.7e+19, "conduction_bottom_at": "X", "distance_to_the_next_conduction_band_of_its_spin_eV": 1.39, "distance_to_the_conduction_bottom_of_the_other_spin_eV": 0.17, "hole_mass_mₑ": "over 50", "hole_density_of_states_mass_mₑ": "over 50", "valence_top_at": "W", "distance_to_the_next_valence_band_of_its_spin_eV": 0.0, "distance_to_the_valence_top_of_the_other_spin_eV": 2.69}, "structure": {"cell": {"a": 7.87}, "sites": [["Rb", "4a", 0, 0, 0], ["Eu", "4b", 0.5, 0.5, 0.5], ["Ir", "4c", 0.25, 0.25, 0.25], ["H", "24g", 0.0368, 0.25, 0.25]], "relaxed_in": "r²SCAN", "starting_structure": "a calculated one, made by putting other elements into a structure from the Materials Project or the Crystallography Open Database and relaxing it with the learned potential PET-OMat"}, "ground_state": {"method": "r²SCAN", "program": "dft", "energy_above_hull_meV_per_atom": 10, "magnetic_order": "ferromagnetic"}, "notes_on_the_results": {"notes": ["Spin–orbit coupling, which is left out, takes much of r²SCAN's gap, so the real masses may be far from these, and even several times lighter.", "The valence band comes within 0.02 eV of its top at X too.", "Holes, whose edge lies at W: 260 mₑ in all directions. Their band comes within 0.02 eV of that edge at X, where the gap counts as direct. Their density-of-states mass, that of one band with both spins which would hold as many carriers as all their valleys do, is 81 mₑ. At the edge's own wavevector, the next band of its spin lies 0.01 eV lower. Among the states within 0.1 eV of the edge, that vertical distance falls to zero. The other spin's edge lies about 2.69 eV lower.", "The gap of these bands, 0.64 eV, is well under HSE06's, 2.73, so their edges may be other states than the real ones, or have other shapes."]}, "run_times": {"this_property": ["r²SCAN single point with band energies, 3 runs (9 atoms, 8×8×8 k-mesh, spin-polarised): from 17 s (bands at 10 k-points) to 28 s (bands at 65 k-points) on 4 vCPUs (Intel Xeon), summing to 63 s.", "r²SCAN single point with band energies, 3 runs (9 atoms, 8×8×8 k-mesh, spin-polarised): from 17 s (bands at 99 k-points) to 26 s (bands at 320 k-points) on 16 vCPUs (Intel Xeon), summing to 62 s.", "BoltzTraP2, band interpolation and Boltzmann transport (9 atoms, 9 bands, 172 irreducible k-points): 16 s on 4 vCPUs (AMD EPYC).", "Together these used 22 vCPU-minutes."]}}